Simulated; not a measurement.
{"material": "amorphous Sn₄₉Zn₂₆Al₁₈In₇ oxide", "nominal_atomic_percent": {"Al": 6.88, "In": 2.68, "O": 61.76, "Sn": 18.74, "Zn": 9.94}, "how_its_cells_were_made": "The learned potential PET-MAD-S 1.6 cooled 6 melts of about 101 atoms (starting temperature 3200 to 3900 K) at 70 to 86 K/ps, with its pressure corrected to DFT's, to 45% of their starting temperature, and then to 300 K in a few ps. VASP, in r²SCAN+rVV10 without spin, then relaxed each glass's atoms and volume at 0 K. Springs kept the hot anions from pairing. So fast a quench leaves more disorder than a real glass has, and the composition may really crystallise or unmix.", "cell": "Number 6 of 6. One cell's values scatter about the glass's.", "atoms_in_the_cell": {"Al": 8, "In": 2, "O": 63, "Sn": 19, "Zn": 10}, "structure": {"method": "A learned potential's quench, last relaxed in r²SCAN+rVV10 by our DFT code.", "cubic_cell_side_angstrom": 10.614, "positions_angstrom": {"Al": [[5.27, 9.55, 1.22], [9.66, 9.04, 1.97], [3.98, 0.89, 3.51], [5.45, 10.52, 8.89], [5.45, 7.57, 8.2], [1.2, 2.63, 4.57], [10.51, 4.03, 10.22], [0.04, 5.61, 1.79]], "In": [[4.73, 6.49, 2.68], [8.5, 1.88, 2.97]], "O": [[10.11, 9.34, 0.26], [5.55, 1.34, 7.83], [4.51, 10.32, 10.42], [1.93, 7.71, 0.11], [7.45, 0.66, 4.32], [3.13, 7.22, 4.07], [10.53, 2.08, 3.42], [4.9, 2.8, 3.42], [4.7, 7.48, 6.56], [2.16, 10.3, 1.13], [3.94, 9.9, 8.01], [9.04, 7.85, 8.49], [2.25, 4.11, 3.95], [5.13, 5.3, 4.47], [6.45, 9.09, 8.41], [9.48, 6.04, 6.61], [7.09, 2.97, 1.78], [4.2, 8.18, 1.57], [8.45, 8.49, 3.13], [4.04, 1.23, 5.34], [6.66, 5.69, 2.09], [9.24, 0.32, 1.81], [2.24, 9.29, 6.17], [7.72, 5.66, 4.66], [7.87, 3.13, 4.51], [5.69, 3.34, 6.3], [3.03, 3.4, 6.58], [10.08, 9.49, 6.51], [9.67, 7.11, 1.25], [3.2, 1.89, 8.57], [1.16, 7.79, 8.41], [10.24, 5.59, 9.28], [5.68, 7.87, 4.0], [1.67, 6.07, 6.37], [5.39, 0.02, 2.62], [10.29, 5.34, 3.54], [1.27, 4.89, 0.5], [6.9, 8.96, 0.88], [8.26, 3.86, 7.58], [3.15, 9.83, 3.65], [6.57, 6.3, 7.59], [6.74, 0.9, 10.0], [6.0, 3.46, 9.41], [0.3, 7.67, 4.76], [7.66, 8.35, 5.77], [9.02, 0.06, 8.93], [3.86, 2.3, 0.73], [9.6, 4.31, 1.12], [2.39, 1.72, 3.09], [3.91, 5.14, 1.35], [7.83, 0.94, 6.92], [5.58, 9.94, 5.53], [0.64, 3.17, 8.74], [7.51, 5.92, 10.09], [0.32, 3.65, 5.8], [3.07, 4.75, 8.76], [0.52, 9.55, 2.95], [1.3, 1.15, 5.66], [4.24, 7.23, 9.4], [9.1, 2.58, 9.85], [0.92, 1.82, 0.32], [1.44, 6.72, 2.37], [1.49, 0.13, 8.79]], "Sn": [[10.53, 1.27, 9.22], [1.47, 5.99, 4.31], [4.52, 3.33, 8.03], [10.52, 7.61, 9.98], [6.33, 6.66, 5.61], [2.72, 0.57, 6.96], [8.27, 9.52, 7.4], [2.84, 0.95, 10.32], [0.77, 0.85, 2.1], [7.5, 2.25, 8.56], [6.11, 1.35, 5.81], [3.91, 8.74, 5.2], [1.46, 4.33, 7.34], [2.31, 8.54, 2.2], [6.56, 4.18, 3.48], [0.16, 7.58, 6.75], [6.92, 9.43, 4.05], [8.4, 5.77, 8.31], [2.94, 5.91, 10.42]], "Zn": [[9.15, 6.89, 4.15], [5.75, 2.24, 0.54], [3.24, 3.46, 2.19], [0.7, 9.91, 5.0], [8.16, 10.32, 0.1], [2.82, 8.6, 8.93], [7.55, 7.15, 0.98], [7.71, 4.45, 0.66], [9.05, 4.2, 5.69], [4.05, 3.69, 4.99]]}}, "density": {"method": "The volume that VASP's r²SCAN+rVV10 gave after the learned potential's quench.", "known_error": "It was 4% from the measured density (root mean square) in 45 oxide glasses and dense films.", "g_per_cm3": 6.06}, "thermal_conductivity": {"method": "Calculated by the harmonic theory of Allen and Feldman, in r²SCAN+rVV10 without spin, by our plane-wave PAW DFT code. That relaxed the cell's atoms again at its volume, to 0.003 eV/Å, and found its force constants by perturbation theory, at 500 eV and Γ. They were interpolated to 4×4×4 wavevectors, with the long-ranged forces of the Born charges. A mode's diffusivity sums its couplings to the others by the heat flux, and we gave that sum's delta function a Gaussian's standard deviation of 1.2 meV, which is four spacings of the lower half of the modes. The modes have Bose–Einstein statistics, and the structure is frozen at every temperature. Anharmonicity, the long free paths of sound waves, any electrons' heat and a film's interfaces are left out.", "known_error": "It usually reads low, and it failed its check on films. For about 55 bulk oxide glasses at room temperature, it gave a median 0.8 of the measured value, and 0.65 to 1.1 for eight in ten. About a quarter of those were measured as diffusivities, which we multiplied by our own heat capacities. For 19 oxide and nitride films the median was 0.8 too, but that range was 0.5 to 1.6, and it predicted the changes between one laboratory's films no better than assuming none. In–Zn and In–Ga–Zn oxides read 0.45 to 0.75, and no oxide of Hf or Zr could be checked. Other temperatures are nearly unchecked, and the cold values can be much lower still, as Si₃N₄'s was at 100 K.", "at_300_k_w_per_m_k": 0.872, "along_x_y_and_z_at_300_k_w_per_m_k": [0.839, 0.847, 0.93], "by_temperature_w_per_m_k": {"100 K": 0.435, "150 K": 0.602, "200 K": 0.723, "250 K": 0.81, "300 K": 0.872, "400 K": 0.949, "500 K": 0.992, "600 K": 1.02}}, "dielectric_response": {"method": "Perturbation theory in r²SCAN+rVV10 by our DFT code, on a shifted 2×2×2 mesh, with the ions' part from the harmonic modes at Γ. One soft mode can dominate that part in a cell.", "known_error": "These weren't themselves checked against measurements. In 356 oxide cells both constants were a median 2% above those of a method in VASP, whose static constant erred by about 25% against measured oxides. That one was 1.6 to 1.8 times too high for five of nine films with much La or Zr, and only 0.4 to 0.6 of the four highest measured constants, those of Nb₂O₅, SrTa₂O₆, LaLuO₃ and a bismuth borate.", "electronic_dielectric_constant": 4.11, "static_dielectric_constant": 14.6, "mean_born_charges_e": {"Al": 2.97, "In": 3.29, "O": -2.05, "Sn": 4.02, "Zn": 2.26}}, "run_times": ["r²SCAN+rVV10 relaxation, perturbation theory with a field and Allen–Feldman sums in our DFT code (102 atoms): 617 s on 16 vCPUs (Intel Xeon)."]}